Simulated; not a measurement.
{"formula": "Ti4Ge(PO4)6", "space_group": "R3", "property": "refractive index and optical absorption", "method": {"name": "r²SCAN+U by independent particles, moved to HSE06's gap, without excitons, local fields, phonons or spin–orbit coupling", "program": "dft", "known_error": "In our tests on 54 crystals with direct gaps over 1.2 eV, it missed the refractive index measured below the gap by 3% on average, while Abbe numbers were about a quarter too high, and absorption near the edge was often only half the measured."}, "notes": ["The onsets share the error of HSE06's gap. In our tests on 35 oxides of early transition metals to which it gave over 4 eV, HSE06's gap was always wider than the measured one, mostly an edge of absorption, by 1.0 eV on average.", "Coordinates of k are in the reciprocal axes of the conventional cell.", "The remaining notes are on the crystal's structure and ground state.", "In our tests on oxides, the gap in r²SCAN with a U missed measured ones by 0.5 eV on average, and was about as often too wide as too narrow."], "structure": {"cell": {"a": 8.335, "c": 22.823}, "sites": [["Ti", "3a", 0, 0, 0], ["Ti", "3a", 0, 0, 0.1979], ["Ti", "3a", 0, 0, 0.4905], ["Ti", "3a", 0, 0, 0.6987], ["Ge", "3a", 0, 0, 0.8712], ["P", "9b", 0.0067, 0.2851, 0.5917], ["P", "9b", 0.0475, 0.6678, 0.7634], ["O", "9b", -0.0115, 0.8092, 0.7495], ["O", "9b", 0.0286, 0.8264, 0.0396], ["O", "9b", 0.063, 0.2171, 0.2443], ["O", "9b", 0.0785, 0.2176, 0.5417], ["O", "9b", 0.1423, 0.4732, 0.3162], ["O", "9b", 0.1556, 0.4973, 0.599], ["O", "9b", 0.1868, 0.7355, 0.1115], ["O", "9b", 0.1907, 0.7399, 0.8125]], "relaxed_in": "r²SCAN+U (U = 1.4 eV on Ti)", "starting_structure": "a guess, made by putting other elements into another crystal's structure, and relaxing or resizing it with learned potentials"}, "values": {"refractive_index_at_long_wavelengths": 1.84, "electronic_permittivity": 3.39, "refractive_index_at_589_nm": 1.9, "refractive_index_at_589_nm_by_polarisation": {"across c": 1.89, "along c": 1.9}, "birefringence_at_long_wavelengths": 0.009, "birefringence_at_589_nm": 0.01, "abbe_number": 22, "onset_of_direct_absorption_at_1_per_μm_eV": 4.34, "onset_above_band_gap_eV": 0.06, "onset_of_direct_absorption_at_10_per_μm_eV": 4.52, "direct_absorption_at_589_nm_per_μm": 0, "efficiency_of_an_ideal_solar_cell_0.5_μm_thick_by_direct_absorption_percent": 0.0}, "ground_state": {"method": "r²SCAN+U", "program": "dft", "energy_above_hull_meV_per_atom": 0, "magnetic_order": "none"}, "notes_on_the_results": {"notes": ["Every transition is moved up by 0.97 eV, which makes the least direct gap 4.34 eV, as in HSE06. The band gap in HSE06 is 4.28 eV, and without phonons nothing is absorbed between the two.", "The transition across r²SCAN+U's least direct gap, at the zone-boundary point k = (0, 0, 1.5), is weak: its Kane energy 2|p|²/m is 0.12 eV, as a mean over polarisations (0.00 across c and 0.35 along c). The first transition at that point whose mean Kane energy is 1 eV or more lies 0.97 eV higher.", "The polarisations' onsets lie close together: their spread, from where one reaches 1 per μm to where all do, is 0.02 eV.", "Up to 11 eV, the mean ε₂, smoothed, has peaks of 4.7 at 5.3 eV, 2.8 at 7.1 eV, 2.1 at 9.2 eV and 1.7 at 10.1 eV."]}, "run_times": {"this_property": ["HSE06 single point with band energies (35 atoms, 16 k-points, bands at 3 k-points): 2.3 min on 16 vCPUs (Intel Xeon).", "r²SCAN+U single point with independent-particle optics, 2 runs (35 atoms, 98 k-points): 42 s (1 k-point for the optics, 74 empty bands) and 12 min (120 empty bands) on 16 vCPUs (Intel Xeon).", "Together these used 4.0 vCPU-hours."]}}